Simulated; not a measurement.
{"material": "ZrNi₂Si₂ on AlN(10-10)", "family": "contacts to nitride semiconductors", "design": {"semiconductor": "AlN", "face": "(10-10)", "contact": "ZrNi2Si2"}, "name": "ZrNi₂Si₂ on AlN(10-10)", "semiconductor": "AlN", "semiconductor_face": "(10-10)", "contact": "ZrNi2Si2", "contact_structure": "relaxed from COD 1530965", "contact_space_group": "I4/mmm", "spin": "none, so any magnetic order is left out", "terminating_element": null, "segregated_element": null, "method": "Periodic cells of alternating semiconductor and contact, each with two interfaces and its own orientation of the contact, which takes the strain. The learned potential PET-MAD chose each cell's endings and arrangement. Our DFT code then relaxed all but the semiconductor's middle in r²SCAN (PAW, 480 eV). A barrier joins r²SCAN's Fermi level to the bulk's HSE06 band edges through the electrostatic potential in that middle, with spin–orbit coupling in the valence edge. It and the interface energy are means of the cell's two interfaces. The interface energy is against the bulk semiconductor and the strained contact, whose strain energy is the learned potential's, at the chemical potentials given, which are in the middle of any range that is left free, and against the pure element for any added atoms. That with no reservoir has each cell at the potentials that favour it least, of those that the two crystals allow. A relaxation has settled once its forces are under 0.12 eV/Å and the next step promises under 0.03 eV, or once they are under 0.35 eV/Å and two steps have gained under 0.03 eV.", "check_against_measurements": {"summary": "This method failed its comparison with measurements on such contacts. Against published electron barriers of 13 contacts on GaN and AlN, it was 1.16 eV off (root mean square), though studies of n-type and p-type layers differ by more than that among themselves. Within one study, the difference between two contacts was 1.00 eV off, which is worse than the 0.42 eV of predicting none. AlGaN₂, BN, most compounds and interface energies are unchecked. That comparison came before the search was made to favour stoichiometric faces, and a rerun of most of its cases was still worse than predicting none. The calculated gaps of GaN and AlN are 3.15 and 5.61 eV, against a measured 3.43 (Liu et al., MRS Proceedings) and 6.02 (Physical Review B 82, 075208, 2010). So these values are this method's, and aren't known to be a real contact's.", "properties": {}}, "notes": ["with one cell, the barrier is that of the arrangement found, and another search could give a different one", "every interface is clean and at 0 K; the search lets the outer 3 to 4 Å of each crystal mix, which for a reactive metal can take up most or all of the contact, as that may be only 11 Å thick", "the search is short and can miss the lowest arrangement, and the barriers have no image lowering or band bending", "the k-mesh is shifted to leave out the zone's centre, so states at a band's very edge aren't sampled; a negative barrier means that the Fermi level lies in the band, and its size is rough", "VASP supplied the band edges' small steps from the k-mesh to the true extrema, and the spin–orbit shift", "in choosing the cells, any more or less N than a stoichiometric face has was priced at whichever end of the semiconductor's range of chemical potentials favours it least"], "electron_barrier_eV": 2.46, "hole_barrier_eV": 3.15, "hse06_band_gap_eV": 5.61, "interface_energy_J_per_m2": 2.39, "interface_energy_with_no_reservoir_J_per_m2": 2.88, "values_are": "means over the cells", "cells_without_a_result": 0, "barrier_standard_error_eV": 0.27, "barrier_standard_error_is": "from the 0.27 eV by which such a contact's cells usually scatter", "chemical_potentials_against_the_elements_eV": {"Al": -1.63, "N": -1.63, "Zr": -1.41, "Ni": -0.71, "Si": -0.71}, "cells": [{"contact_face": "(110)", "contact_strains_percent": [-3.4, -6.2], "area_angstrom2": 46.3, "formula": "Al54N54Ni16Si20Zr10", "electron_barrier_eV": 2.46, "hole_barrier_eV": 3.15, "interface_energy_J_per_m2": 2.39, "k_mesh": [6, 4, 1], "largest_force_eV_per_angstrom": 0.082, "relaxation_settled": true, "thickest_mixed_layer_angstrom": 0.0, "contact_atoms": 46, "contact_atoms_over_3.6_angstrom_from_the_semiconductors": 32, "structure_from_the_learned_potential": {"lattice_angstrom": [[0.0, 4.974, 0.0], [-9.318, 0.0, 0.0], [-1.556, 2.49, 38.091]], "species": ["Zr", "Si", "Si", "Si", "Zr", "Si", "Ni", "Ni", "Ni", "Ni", "Zr", "Si", "Zr", "Si", "Si", "Si", "N", "N", "Al", "N", "Al", "Al", "N", "Al", "Al", "Al", "N", "N", "N", "N", "Al", "N", "Al", "Al", "N", "N", "N", "Al", "Al", "Al", "Al", "N", "Al", "N", "Al", "N", "Al", "N", "Al", "N", "Al", "N", "Al", "N", "Al", "N", "Al", "N", "Al", "N", "Al", "N", "Al", "N", "Al", "N", "Al", "N", "Al", "N", "Al", "N", "Al", "N", "Al", "N", "Al", "N", "Al", "N", "Al", "N", "Al", "N", "Al", "N", "Al", "N", "Al", "N", "Al", "N", "Al", "N", "Al", "N", "Al", "N", "Al", "N", "Al", "Al", "Al", "N", "N", "N", "Al", "Al", "N", "Al", "N", "N", "N", "N", "Al", "Al", "Al", "N", "Al", "Al", "N", "Al", "N", "N", "Si", "Si", "Si", "Zr", "Si", "Zr", "Ni", "Ni", "Ni", "Ni", "Si", "Zr", "Si", "Si", "Si", "Zr", "Ni", "Ni", "Ni", "Ni", "Zr", "Zr", "Si", "Si", "Si", "Si", "Ni", "Ni", "Ni", "Ni"], "cartesian_positions_angstrom": [[-1.768, 3.026, -16.386], [-0.635, 0.537, -16.311], [-7.425, 3.015, -16.229], [-2.983, 0.539, -16.183], [-6.344, 0.53, -16.189], [-5.094, 3.016, -16.119], [-8.776, 4.21, -14.874], [-8.776, 1.827, -14.85], [-3.955, 1.817, -14.551], [-3.953, 4.229, -14.564], [-1.604, 0.545, -13.79], [-5.396, 0.532, -13.489], [-6.412, 3.011, -13.463], [-7.828, 0.525, -13.358], [-0.4, 3.02, -13.097], [-2.805, 3.009, -12.998], [-9.312, 3.1, -11.274], [-6.242, 3.105, -11.228], [-9.243, 5.002, -11.197], [-3.124, 3.094, -11.199], [-3.131, 4.974, -11.155], [-6.236, 4.981, -11.146], [-1.536, 0.61, -10.376], [-4.703, 2.496, -10.343], [-1.545, 2.497, -10.331], [-7.758, 2.496, -10.327], [-4.662, 0.608, -10.3], [-7.751, 0.616, -10.231], [-1.549, 3.081, -8.558], [-4.663, 3.083, -8.551], [-1.545, 4.975, -8.508], [-7.774, 3.084, -8.536], [-4.663, 4.977, -8.484], [-7.762, 4.975, -8.458], [-3.096, 0.597, -7.64], [-0.012, 0.599, -7.621], [-6.206, 0.599, -7.606], [-3.11, 2.497, -7.632], [-6.214, 2.497, -7.621], [0.0, 2.496, -7.619], [-6.21, 0.011, -5.808], [-6.212, 3.088, -5.839], [-3.103, 0.014, -5.821], [-3.105, 3.087, -5.849], [-0.003, 0.012, -5.812], [-0.002, 3.088, -5.841], [-7.765, 2.501, -4.931], [-7.765, 0.602, -4.931], [-4.659, 2.501, -4.931], [-4.659, 0.602, -4.931], [-1.553, 2.501, -4.931], [-1.553, 0.602, -4.931], [-4.659, 0.014, -3.138], [-4.659, 3.089, -3.138], [-1.553, 0.014, -3.138], [-1.553, 3.089, -3.138], [-7.765, 0.014, -3.138], [-7.765, 3.089, -3.138], [-6.212, 2.501, -2.242], [-6.212, 0.602, -2.242], [-3.106, 2.501, -2.242], [-3.106, 0.602, -2.242], [0.0, 2.501, -2.242], [0.0, 0.602, -2.242], [-3.106, 0.014, -0.448], [-3.106, 3.089, -0.448], [0.0, 0.014, -0.448], [0.0, 3.089, -0.448], [-6.212, 0.014, -0.448], [-6.212, 3.089, -0.448], [-4.659, 2.501, 0.448], [-4.659, 0.602, 0.448], [-1.553, 2.501, 0.448], [-1.553, 0.602, 0.448], [-7.765, 2.501, 0.448], [-7.765, 0.602, 0.448], [-1.553, 0.014, 2.242], [-1.553, 3.089, 2.242], [-7.765, 0.014, 2.242], [-7.765, 3.089, 2.242], [-4.659, 0.014, 2.242], [-4.659, 3.089, 2.242], [-3.106, 2.501, 3.138], [-3.106, 0.602, 3.138], [0.0, 2.501, 3.138], [0.0, 0.602, 3.138], [-6.212, 2.501, 3.138], [-6.212, 0.602, 3.138], [0.0, 0.014, 4.931], [0.0, 3.089, 4.931], [-6.212, 0.014, 4.931], [-6.212, 3.089, 4.931], [-3.106, 0.014, 4.931], [-3.106, 3.089, 4.931], [-1.556, 2.499, 5.812], [-1.555, 0.602, 5.841], [-7.763, 2.498, 5.807], [-7.765, 0.602, 5.839], [-4.656, 2.501, 5.821], [-4.658, 0.601, 5.849], [-1.552, 4.984, 7.618], [-7.766, 4.985, 7.62], [-4.661, 4.985, 7.632], [-7.757, 3.087, 7.606], [-1.563, 3.087, 7.621], [-4.647, 3.085, 7.64], [-9.313, 2.49, 8.458], [-6.214, 2.491, 8.483], [-0.009, 0.6, 8.535], [-3.096, 2.491, 8.509], [-6.214, 0.597, 8.549], [-3.101, 0.596, 8.558], [-9.3, 3.105, 10.23], [-6.213, 3.096, 10.297], [-9.308, 4.986, 10.326], [-3.095, 4.985, 10.331], [-6.253, 4.984, 10.341], [-3.086, 3.099, 10.379], [-7.786, 2.499, 11.148], [-4.685, 2.488, 11.155], [-4.675, 0.608, 11.198], [-1.473, 2.519, 11.196], [-7.792, 0.62, 11.229], [-1.545, 0.616, 11.272], [-4.354, 0.532, 12.997], [-1.953, 0.545, 13.093], [-0.059, 3.016, 13.36], [-7.968, 0.531, 13.46], [-6.944, 3.024, 13.487], [-3.152, 3.041, 13.788], [-5.506, 4.31, 14.549], [-5.501, 1.749, 14.565], [-1.011, 4.32, 14.85], [-1.012, 1.73, 14.876], [-6.649, 0.534, 16.115], [-7.9, 3.02, 16.183], [-4.533, 3.033, 16.183], [-8.98, 0.533, 16.233], [-2.187, 3.029, 16.311], [-3.319, 0.545, 16.387], [-0.916, 4.276, 17.612], [-5.63, 1.78, 17.654], [-0.914, 1.771, 17.61], [-5.629, 4.27, 17.664], [-7.928, 0.536, 19.045], [-3.28, 3.026, 19.045], [-2.102, 0.538, 19.047], [-6.834, 3.021, 19.043], [-4.404, 0.541, 19.045], [-9.102, 3.023, 19.048], [-0.916, 1.771, 20.486], [-5.631, 4.268, 20.426], [-0.916, 4.275, 20.484], [-5.63, 1.779, 20.434]]}, "structure_relaxed_in_r2scan": {"lattice_angstrom": [[0.0, 4.974, 0.0], [-9.318, 0.0, 0.0], [-1.536, 2.489, 38.166]], "species": ["Zr", "Si", "Si", "Si", "Zr", "Si", "Ni", "Ni", "Ni", "Ni", "Zr", "Si", "Zr", "Si", "Si", "Si", "N", "N", "Al", "N", "Al", "Al", "N", "Al", "Al", "Al", "N", "N", "N", "N", "Al", "N", "Al", "Al", "N", "N", "N", "Al", "Al", "Al", "Al", "N", "Al", "N", "Al", "N", "Al", "N", "Al", "N", "Al", "N", "Al", "N", "Al", "N", "Al", "N", "Al", "N", "Al", "N", "Al", "N", "Al", "N", "Al", "N", "Al", "N", "Al", "N", "Al", "N", "Al", "N", "Al", "N", "Al", "N", "Al", "N", "Al", "N", "Al", "N", "Al", "N", "Al", "N", "Al", "N", "Al", "N", "Al", "N", "Al", "N", "Al", "N", "Al", "Al", "Al", "N", "N", "N", "Al", "Al", "N", "Al", "N", "N", "N", "N", "Al", "Al", "Al", "N", "Al", "Al", "N", "Al", "N", "N", "Si", "Si", "Si", "Zr", "Si", "Zr", "Ni", "Ni", "Ni", "Ni", "Si", "Zr", "Si", "Si", "Si", "Zr", "Ni", "Ni", "Ni", "Ni", "Zr", "Zr", "Si", "Si", "Si", "Si", "Ni", "Ni", "Ni", "Ni"], "cartesian_positions_angstrom": [[-1.84, 3.03, -16.454], [-0.712, 0.549, -16.337], [-7.465, 3.017, -16.267], [-3.068, 0.544, -16.196], [-6.397, 0.53, -16.204], [-5.121, 3.026, -16.127], [-8.854, 4.194, -14.928], [-8.835, 1.847, -14.88], [-4.005, 1.827, -14.513], [-3.992, 4.231, -14.514], [-1.658, 0.545, -13.835], [-5.501, 0.55, -13.511], [-6.468, 3.035, -13.488], [-7.941, 0.511, -13.397], [-0.437, 3.023, -13.082], [-2.813, 2.988, -12.943], [-9.318, 3.109, -11.264], [-6.246, 3.108, -11.235], [-9.273, 5.02, -11.208], [-3.118, 3.121, -11.154], [-3.076, 5.021, -11.225], [-6.219, 4.984, -11.179], [-1.521, 0.624, -10.291], [-4.7, 2.504, -10.362], [-1.543, 2.502, -10.317], [-7.762, 2.501, -10.348], [-4.64, 0.616, -10.321], [-7.746, 0.621, -10.251], [-1.545, 3.093, -8.524], [-4.664, 3.088, -8.544], [-1.543, 4.988, -8.505], [-7.775, 3.09, -8.533], [-4.651, 4.986, -8.527], [-7.759, 4.985, -8.489], [-3.102, 0.602, -7.623], [0.003, 0.604, -7.604], [-6.199, 0.602, -7.615], [-3.111, 2.503, -7.638], [-6.213, 2.502, -7.636], [0.003, 2.5, -7.622], [-6.209, 0.014, -5.828], [-6.213, 3.088, -5.834], [-3.106, 0.014, -5.831], [-3.106, 3.088, -5.836], [-0.0, 0.013, -5.821], [0.0, 3.089, -5.826], [-7.765, 2.501, -4.931], [-7.765, 0.602, -4.931], [-4.659, 2.501, -4.931], [-4.659, 0.602, -4.931], [-1.553, 2.501, -4.931], [-1.553, 0.602, -4.931], [-4.659, 0.014, -3.138], [-4.659, 3.089, -3.138], [-1.553, 0.014, -3.138], [-1.553, 3.089, -3.138], [-7.765, 0.014, -3.138], [-7.765, 3.089, -3.138], [-6.212, 2.501, -2.242], [-6.212, 0.602, -2.242], [-3.106, 2.501, -2.242], [-3.106, 0.602, -2.242], [0.0, 2.501, -2.242], [0.0, 0.602, -2.242], [-3.106, 0.014, -0.448], [-3.106, 3.089, -0.448], [0.0, 0.014, -0.448], [0.0, 3.089, -0.448], [-6.212, 0.014, -0.448], [-6.212, 3.089, -0.448], [-4.659, 2.501, 0.448], [-4.659, 0.602, 0.448], [-1.553, 2.501, 0.448], [-1.553, 0.602, 0.448], [-7.765, 2.501, 0.448], [-7.765, 0.602, 0.448], [-1.553, 0.014, 2.242], [-1.553, 3.089, 2.242], [-7.765, 0.014, 2.242], [-7.765, 3.089, 2.242], [-4.659, 0.014, 2.242], [-4.659, 3.089, 2.242], [-3.106, 2.501, 3.138], [-3.106, 0.602, 3.138], [0.0, 2.501, 3.138], [0.0, 0.602, 3.138], [-6.212, 2.501, 3.138], [-6.212, 0.602, 3.138], [0.0, 0.014, 4.931], [0.0, 3.089, 4.931], [-6.212, 0.014, 4.931], [-6.212, 3.089, 4.931], [-3.106, 0.014, 4.931], [-3.106, 3.089, 4.931], [-1.553, 2.5, 5.82], [-1.553, 0.603, 5.826], [-7.761, 2.501, 5.827], [-7.765, 0.602, 5.833], [-4.659, 2.501, 5.83], [-4.659, 0.601, 5.835], [-1.548, 4.987, 7.621], [-7.764, 4.989, 7.636], [-4.663, 4.99, 7.638], [-7.75, 3.09, 7.615], [-1.549, 3.091, 7.604], [-4.653, 3.09, 7.623], [-9.31, 2.499, 8.488], [-6.202, 2.5, 8.526], [-0.008, 0.604, 8.532], [-3.094, 2.501, 8.504], [-6.215, 0.602, 8.543], [-3.096, 0.606, 8.524], [-9.296, 3.109, 10.249], [-6.19, 3.104, 10.32], [-9.311, 4.988, 10.347], [-3.092, 4.99, 10.316], [-6.25, 4.991, 10.362], [-3.072, 3.111, 10.29], [-7.769, 2.498, 11.178], [-4.626, 2.535, 11.224], [-4.666, 0.635, 11.153], [-1.505, 2.535, 11.206], [-7.795, 0.622, 11.233], [-1.549, 0.623, 11.261], [-4.357, 0.504, 12.942], [-1.982, 0.538, 13.079], [-0.165, 3.0, 13.392], [-8.01, 0.55, 13.486], [-7.042, 3.039, 13.508], [-3.199, 3.034, 13.832], [-5.546, 4.315, 14.511], [-5.534, 1.747, 14.512], [-1.057, 4.336, 14.876], [-1.077, 1.709, 14.925], [-6.661, 0.542, 16.125], [-7.936, 3.019, 16.202], [-4.607, 3.033, 16.191], [-9.004, 0.532, 16.263], [-2.25, 3.038, 16.333], [-3.378, 0.546, 16.45], [-0.954, 4.278, 17.62], [-5.679, 1.784, 17.698], [-0.957, 1.775, 17.613], [-5.681, 4.275, 17.706], [-7.979, 0.536, 19.08], [-3.328, 3.03, 19.081], [-2.123, 0.543, 19.081], [-6.891, 3.023, 19.081], [-4.443, 0.545, 19.081], [-9.166, 3.022, 19.08], [-0.954, 1.775, 20.549], [-5.681, 4.275, 20.456], [-0.951, 4.278, 20.541], [-5.678, 1.784, 20.464]]}}], "notes_on_the_results": {"notes": ["the search could add or remove atoms at the chemical potentials given, as if from a reservoir, and the interface energy includes what that gained; had the two crystals been their only source, with pure elements left over, the same cells would give 2.88 J/m², or less if those elements reacted in turn"]}, "run_times": ["structure search with the learned potential PET-MAD (154 atoms): 611 s on 16 vCPUs (AMD EPYC).", "r²SCAN relaxation in our DFT code (154 atoms): 333 s on 16 vCPUs (AMD EPYC).", "r²SCAN single point in our DFT code (154 atoms): 1,248 s on 16 vCPUs (AMD EPYC)."]}